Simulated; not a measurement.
{"formula": "RbBi2F8", "space_group": "C2/m", "property": "magnetic ground state among collinear orders", "method": {"name": "r²SCAN", "program": "dft", "known_error": "On oxides and halides that come out as metals without a U in our tests, it told rightly whether a magnet has a net moment or is an antiferromagnet in 25 of 44, and gave moments to 32 of 38 that have no magnetic order. Its competing phases and elements may have used any of our builds. Put on one zero, their energies agreed within 0.13 meV per atom in nine of ten, but about one magnetic run in fifty ended in another state."}, "notes": ["The values leave out spin–orbit coupling."], "caution": "Some of these results are doubtful; see the notes after them.", "structure": {"cell": {"a": 7.104, "b": 10.858, "c": 4.397, "beta": 98.2}, "sites": [["Rb", "2a", 0, 0, 0], ["Bi", "4h", 0, 0.3235, 0.5], ["F", "4g", 0, 0.2699, 0], ["F", "4i", 0.4096, 0, 0.238], ["F", "8j", 0.1903, 0.1443, 0.5578]], "relaxed_in": "r²SCAN", "starting_structure": "a calculated one from the Alexandria database"}, "values": {"magnetic_order": "none", "kind_of_order_is_decided_in_this_method": true, "net_moment_μB_per_formula_unit": 0.0}, "ground_state": {"method": "r²SCAN", "program": "dft", "energy_above_hull_meV_per_atom": 49}, "notes_on_the_results": {"notes": ["No lower state came from starting with parallel or opposed spins.", "The ground state's Fermi level lies about 0.7 eV below a gap of about 4.8 eV, with 1 hole between them for every 11 atoms.", "By the formula's charges, its Bi has a partly filled s shell, so in the real crystal those ions may split into two valences and open a gap. In our tests BaBiO₃, SrBiO₃ and BiO₂ were metals with one Bi site, but had gaps in lower forms with two."]}}